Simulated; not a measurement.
{"formula": "PbCdCoO4", "space_group": "Imma", "property": "effective masses", "method": {"name": "r²SCAN+U without spin–orbit coupling or phonons, as the bare bands' conductivity masses, averaged over each edge's carriers at 300 K", "program": "The DFT code and BoltzTraP2 26.3.1", "known_error": "We have no test on magnets, whose masses depend strongly on the functional and the U."}, "notes": ["A carrier's mass is the harmonic mean over directions.", "The distance to the next band is the least at one k-point, among the states within 0.1 eV of the edge.", "The moments are held in their order, which a real crystal may have lost at 300 K. Another order, even of nearly the same energy, can halve or double a heavy mass.", "These masses can depend strongly on the U, and with the same U two codes differed by a quarter in one of our tests. Real carriers in such a crystal may hop as small polarons, which are left out.", "The remaining notes are on the crystal's structure and ground state.", "In our tests on oxides, the gap in r²SCAN with a U missed measured ones by 0.5 eV on average, and was about as often too wide as too narrow.", "r²SCAN+U can choose the wrong magnetic order, or give one to a crystal that really has none."], "caution": "Some of these results are doubtful; see the notes after them.", "structure": {"cell": {"a": 6.287, "b": 6.616, "c": 9.096}, "sites": [["Pb", "4a", 0, 0, 0], ["Cd", "4e", 0, 0.25, 0.6411], ["Co", "4c", 0.25, 0.25, 0.25], ["O", "8h", 0, 0.0341, 0.2347], ["O", "8i", 0.2322, 0.25, 0.0129]], "relaxed_in": "r²SCAN+U (U = 2.3 eV on Co)", "starting_structure": "a calculated one from the Alexandria database"}, "values": {"electron_mass_mₑ": 0.28, "electron_masses_by_direction_mₑ": {"along b": 0.26, "along c": 0.28, "along a": 0.3}, "electron_density_of_states_mass_mₑ": 0.27, "effective_density_of_conduction_states_at_300_K_per_cm3": 3.6e+18, "distance_to_the_next_conduction_band_of_its_spin_eV": 2.05, "hole_mass_mₑ": 2.7, "hole_masses_by_direction_mₑ": {"along a": 1.6, "along b": 2.3, "along c": 16}, "hole_density_of_states_mass_mₑ": 5.3, "effective_density_of_valence_states_at_300_K_per_cm3": 3e+20, "distance_to_the_next_valence_band_of_its_spin_eV": 0.0}, "ground_state": {"method": "r²SCAN+U", "program": "dft", "energy_above_hull_meV_per_atom": 46, "magnetic_order": "antiferromagnetic"}, "notes_on_the_results": {"notes": ["HSE06 puts a band edge in another valley, so the masses may differ from these.", "The gap of these bands, 0.28 eV, is well under HSE06's, 0.92, but HSE06 can overstate the gaps of such compounds, so either may be the nearer.", "The real crystal may be a metal, without these band edges.", "The magnetic cell is twice as large as the crystal's primitive cell. That folds the bands, so the next band can be the same one, brought from another wavevector.", "The remaining notes are on the crystal's structure and ground state.", "The ground state's band edges weren't searched for again with spin–orbit coupling, so its gap with that may be too wide."]}, "run_times": {"this_property": ["r²SCAN+U single point with band energies, 6 runs (28 atoms, 256 k-points, spin-polarised): from 66 s (bands at 204 k-points) to 4.1 min (bands at 320 k-points) on 16 vCPUs, summing to 12 min.", "BoltzTraP2, band interpolation and Boltzmann transport (28 atoms, 18 bands, 477 irreducible k-points): 29 s on 4 vCPUs (AMD EPYC).", "Together these used 3.3 vCPU-hours."]}}